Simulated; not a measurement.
{"formula": "KCeCoF6", "space_group": "P-31c", "property": "refractive index and optical absorption", "method": {"name": "r²SCAN+U by independent particles, moved to HSE06's gap, without excitons, local fields, phonons or spin–orbit coupling", "program": "dft", "known_error": "We have no test on magnets, and in our tests on 54 other crystals with direct gaps over 1.2 eV, it missed the refractive index measured below the gap by 3% on average."}, "notes": ["In a magnet one shift for all transitions is crude, and those within an ion's own shell, which colour many such crystals, are missing. r²SCAN+U misplaces the f levels of Ce, so the transitions from or to them are unreliable.", "Spin–orbit coupling, which is left out, splits a partly filled f shell, and may change the gap and this spectrum markedly.", "The onsets share the error of HSE06's gap. In our tests on 44 magnetic insulators of 3d metals, HSE06 missed the measured gap, mostly an edge of absorption, by 0.7 eV on average, and was usually too wide.", "Coordinates of k are in the reciprocal axes of the conventional cell.", "The remaining notes are on the crystal's structure and ground state.", "In our tests on five chlorides and bromides, the gap in r²SCAN with a U was up to 1.5 eV too narrow. We have tested no fluoride, whose gap may be several eV too narrow.", "r²SCAN+U can choose the wrong magnetic order, or give one to a crystal that really has none."], "caution": "Some of these results are doubtful; see the notes after them.", "structure": {"cell": {"a": 5.913, "c": 10.513}, "sites": [["K", "2b", 0, 0, 0], ["Ce", "2c", "1/3", "2/3", 0.25], ["Co", "2d", "2/3", "1/3", 0.25], ["F", "12i", 0.0325, 0.3818, 0.6449]], "relaxed_in": "r²SCAN+U (U = 1 eV on Ce and 2.3 eV on Co)", "starting_structure": "a calculated one from the Alexandria database"}, "values": {"refractive_index_at_long_wavelengths": 1.43, "electronic_permittivity": 2.04, "refractive_index_at_589_nm": 1.44, "refractive_index_at_589_nm_by_polarisation": {"across c": 1.45, "along c": 1.41}, "birefringence_at_long_wavelengths": 0.038, "birefringence_at_589_nm": 0.039, "abbe_number": 85, "onset_of_direct_absorption_at_1_per_μm_eV": 5.95, "onset_above_band_gap_eV": 1.81, "onset_of_direct_absorption_at_10_per_μm_eV": 6.62, "direct_absorption_at_589_nm_per_μm": 0, "efficiency_of_an_ideal_solar_cell_0.5_μm_thick_by_direct_absorption_percent": 0.0}, "ground_state": {"method": "r²SCAN+U", "program": "dft", "energy_above_hull_meV_per_atom": 136, "magnetic_order": "ferromagnetic", "kind_of_order_is_decided_in_this_method": false}, "notes_on_the_results": {"notes": ["Every transition is moved up by 2.10 eV, which makes the least direct gap 4.39 eV, as in HSE06. The band gap in HSE06 is 4.14 eV, and without a phonon or the flip of a spin nothing is absorbed between the two.", "The transition across r²SCAN+U's least direct gap, at a point near k = (0.28, −0.14, 0.03), is forbidden or nearly so: its Kane energy 2|p|²/m is under 0.01 eV. No transition at that point up to 3.0 eV higher has a mean Kane energy of 1 eV.", "Direct absorption that is under 1 per μm, but can still matter in a thick piece, begins at the least direct gap of 4.39 eV.", "Some polarisation reaches 1 per μm at 5.78 eV, but from 6.18 to 6.35 eV none does, and only at 6.50 eV do they all. By axis, it is first reached at 6.35 eV across c and 5.78 eV along c. In between, the strongest absorption falls back to 0.02 per μm, at 6.30 eV.", "Up to 11 eV, the mean ε₂, smoothed by 0.1 eV, has peaks of 0.27 at 6.6 eV, 0.14 at 7.3 eV and 1.3 at 10.5 eV.", "A weaker band lies below the main absorption, and the onset at 1 per μm may be either's.", "The remaining notes are on the crystal's structure and ground state.", "The magnetic order is undecided, since the lowest states are too close to rank with confidence."]}, "run_times": {"this_property": ["HSE06 single point with band energies (18 atoms, 32 k-points, bands at 2 k-points, spin-polarised): 94 s on 16 vCPUs (AMD EPYC).", "r²SCAN+U single point with independent-particle optics, 2 runs (18 atoms, 150 k-points, spin-polarised): 22 s (1 k-point for the optics, 62 empty bands) and 5.1 min (98 empty bands, k·p interpolation between the k-points) on 16 vCPUs (AMD EPYC).", "Together these used 1.9 vCPU-hours."]}}